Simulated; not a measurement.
{"formula": "KMnBr3", "space_group": "Pnma", "property": "phonon spectrum", "method": {"name": "harmonic phonons by finite displacements in r²SCAN+U+rVV10", "program": "The DFT code for the forces and phonopy 4.13 for the interpolation, with our own scripts for the force constants and sums", "known_error": "In our tests of r²SCAN on magnetic insulators, mostly with a U, the highest optical frequency at Γ, without any longitudinal shift, was typically 1% from the measured one and at worst 35% (17 crystals), and the entropy, which lacks the spins' part, up to 22% too low (4)."}, "notes": ["The force constants are from frozen waves at 8 distinct wavevectors, on a superlattice that is at least 8 Å across.", "The LO–TO splitting is from Born charges and ε∞ found by perturbation theory with PBEsol+U, on the crystal as relaxed in PBEsol+U, with a U of 3.9 eV on Mn, so the longitudinal modes and the highest frequency are less sure than the rest.", "The optical frequencies at Γ are without the shift of the longitudinal modes.", "On a superlattice under 10 Å across the displacements may be off by 5% or more, since it has few of the long waves on which they rest.", "The sums over the modes are given whether or not the crystal survives to each temperature, and leave out anharmonicity, thermal expansion and the spins' part.", "An instability between the calculated wavevectors could be missed, as could a weak one to a uniform strain.", "The Debye temperature is that of a Debye spectrum with the same mean frequency, and can lie far from the usual one, which rests on the sound waves.", "The dispersion's lines are in the reciprocal axes of the conventional cell, and run from Γ up to the wave that doubles the primitive cell. A point with * is interpolated, which is least sure for the lowest branches, and can make a real mode imaginary. At ζ = 0 the longitudinal modes have their shift for that direction. On a superlattice under 10 Å across, a low mode with * can be off by half or more, as one was in our test of HfVGe.", "Wavevectors q are in the reciprocal axes of the conventional cell.", "The remaining notes are on the crystal's structure and ground state.", "In our tests on five chlorides and bromides, the gap in r²SCAN with a U was up to 1.5 eV too narrow.", "r²SCAN+U+rVV10 can choose the wrong magnetic order, or give one to a crystal that really has none."], "caution": "The crystal's structure or ground state is in some doubt; see the notes after the results.", "values": {"has_imaginary_modes": false, "highest_frequency_cm-1": 229, "optical_frequencies_at_gamma_cm-1": [32, 34, 35, 47, 49, 49, 54, 58, 62, 63, 66, 66, 76, 77, 78, 78, 80, 84, 86, 86, 86, 87, 88, 90, 98, 99, 99, 107, 109, 110, 110, 112, 112, 113, 114, 120, 121, 122, 123, 123, 127, 128, 128, 138, 138, 147, 149, 150, 153, 164, 176, 181, 181, 198, 202, 217, 226], "highest_longitudinal_frequency_at_gamma_cm-1": 229, "frequencies_at_zone_boundary_cm-1": {"q = (0, 0, 1/2)": [18, 18, 21, 21, 33, 33, 44, 44, 56, 56, 57, 57, 65, 65, 69, 69, 77, 77, 83, 83, 85, 85, 85, 85, 89, 89, 94, 94, 99, 99, 106, 106, 111, 111, 114, 114, 117, 117, 120, 120, 124, 124, 128, 128, 128, 128, 138, 138, 147, 147, 153, 153, 169, 169, 181, 181, 210, 210, 229, 229], "q = (1/2, 0, 0)": [25, 25, 35, 35, 37, 37, 48, 48, 49, 49, 60, 60, 62, 62, 71, 71, 72, 72, 74, 74, 85, 85, 86, 86, 88, 88, 92, 92, 105, 105, 106, 106, 107, 107, 113, 113, 117, 117, 122, 122, 126, 126, 132, 132, 132, 132, 134, 134, 147, 147, 152, 152, 169, 169, 197, 197, 202, 202, 221, 221], "q = (1/2, 0, 1/2)": [29, 29, 30, 30, 38, 38, 47, 47, 48, 48, 64, 64, 64, 64, 69, 69, 70, 70, 73, 73, 85, 85, 86, 86, 90, 90, 92, 92, 106, 106, 106, 106, 106, 106, 110, 110, 119, 119, 119, 119, 127, 127, 132, 132, 133, 133, 134, 134, 147, 147, 152, 152, 170, 170, 188, 188, 214, 214, 216, 216], "q = (0, 1/2, 0)": [57, 57, 61, 61, 63, 63, 69, 69, 72, 72, 73, 73, 76, 76, 84, 84, 85, 85, 87, 87, 89, 89, 94, 94, 96, 96, 100, 100, 102, 102, 104, 104, 107, 107, 110, 110, 114, 114, 121, 121, 132, 132, 132, 132, 138, 138, 139, 139, 144, 144, 146, 146, 175, 175, 177, 177, 200, 200, 201, 201], "q = (0, 1/2, 1/2)": [58, 58, 59, 59, 64, 64, 67, 67, 74, 74, 74, 74, 77, 77, 80, 80, 87, 87, 88, 88, 89, 89, 92, 92, 96, 96, 100, 100, 102, 102, 105, 105, 107, 107, 109, 109, 115, 115, 121, 121, 131, 131, 134, 134, 138, 138, 138, 138, 144, 144, 146, 146, 174, 174, 178, 178, 200, 200, 201, 201], "q = (1/2, 1/2, 1/2)": [61, 61, 61, 61, 66, 66, 66, 66, 72, 72, 72, 72, 81, 81, 81, 81, 84, 84, 84, 84, 86, 86, 86, 86, 98, 98, 98, 98, 104, 104, 104, 104, 110, 110, 110, 110, 120, 120, 120, 120, 134, 134, 134, 134, 136, 136, 136, 136, 146, 146, 146, 146, 174, 174, 174, 174, 202, 202, 202, 202], "q = (1/2, 1/2, 0)": [62, 62, 62, 62, 66, 66, 66, 66, 71, 71, 71, 71, 80, 80, 80, 80, 83, 83, 83, 83, 88, 88, 88, 88, 98, 98, 98, 98, 104, 104, 104, 104, 111, 111, 111, 111, 120, 120, 120, 120, 134, 134, 134, 134, 137, 137, 137, 137, 146, 146, 146, 146, 174, 174, 174, 174, 202, 202, 202, 202]}, "dispersion_cm-1": {"(ζ, 0, 0)": {"ζ = 0": [0, 0, 0, 32, 34, 35, 49, 49, 49, 54, 60, 62, 63, 66, 66, 76, 77, 78, 78, 80, 84, 86, 86, 86, 87, 88, 90, 98, 99, 99, 107, 110, 110, 110, 112, 112, 115, 119, 120, 121, 123, 123, 127, 128, 128, 132, 138, 139, 147, 149, 150, 153, 176, 181, 181, 198, 199, 202, 217, 227], "ζ = 1/4*": [15, 20, 25, 31, 33, 37, 45, 48, 52, 56, 58, 59, 66, 67, 68, 71, 72, 73, 76, 81, 84, 85, 85, 85, 88, 89, 92, 96, 101, 102, 106, 109, 109, 110, 110, 113, 116, 118, 119, 121, 126, 127, 129, 129, 129, 131, 136, 137, 147, 149, 151, 152, 167, 177, 191, 199, 200, 202, 218, 225], "ζ = 1/2": [25, 25, 35, 35, 37, 37, 48, 48, 49, 49, 60, 60, 62, 62, 71, 71, 72, 72, 74, 74, 85, 85, 86, 86, 88, 88, 92, 92, 105, 105, 106, 106, 107, 107, 113, 113, 117, 117, 122, 122, 126, 126, 132, 132, 132, 132, 134, 134, 147, 147, 152, 152, 169, 169, 197, 197, 202, 202, 221, 221]}, "(0, ζ, 0)": {"ζ = 0": [0, 0, 0, 32, 34, 35, 47, 49, 49, 54, 58, 62, 63, 66, 66, 76, 77, 78, 78, 80, 84, 86, 86, 87, 88, 88, 90, 98, 99, 99, 107, 109, 110, 110, 112, 113, 114, 115, 120, 121, 123, 123, 123, 127, 128, 138, 139, 147, 149, 150, 153, 164, 176, 181, 181, 194, 198, 202, 217, 226], "ζ = 1/4*": [40, 42, 46, 50, 50, 51, 59, 62, 65, 65, 68, 69, 70, 71, 72, 72, 78, 79, 80, 83, 87, 90, 92, 95, 99, 101, 101, 103, 104, 107, 108, 109, 110, 111, 112, 114, 115, 116, 117, 117, 122, 126, 127, 133, 142, 144, 145, 145, 150, 153, 153, 156, 157, 160, 171, 188, 196, 202, 208, 209], "ζ = 1/2": [57, 57, 61, 61, 63, 63, 69, 69, 72, 72, 73, 73, 76, 76, 84, 84, 85, 85, 87, 87, 89, 89, 94, 94, 96, 96, 100, 100, 102, 102, 104, 104, 107, 107, 110, 110, 114, 114, 121, 121, 132, 132, 132, 132, 138, 138, 139, 139, 144, 144, 146, 146, 175, 175, 177, 177, 200, 200, 201, 201]}, "(0, 0, ζ)": {"ζ = 0": [0, 0, 0, 32, 34, 35, 47, 49, 49, 54, 58, 62, 63, 66, 66, 76, 77, 78, 78, 80, 84, 86, 86, 86, 87, 88, 90, 99, 99, 99, 107, 109, 110, 110, 112, 112, 113, 120, 121, 123, 123, 123, 127, 128, 128, 132, 138, 139, 147, 150, 150, 153, 164, 176, 181, 181, 202, 217, 226, 229], "ζ = 1/4*": [9, 11, 17, 26, 29, 39, 44, 48, 52, 55, 57, 60, 64, 65, 67, 72, 76, 77, 82, 82, 84, 85, 86, 86, 88, 90, 90, 97, 99, 99, 106, 109, 111, 112, 112, 114, 114, 119, 120, 122, 123, 124, 127, 128, 128, 131, 138, 138, 147, 149, 152, 153, 165, 174, 181, 181, 205, 214, 228, 229], "ζ = 1/2": [18, 18, 21, 21, 33, 33, 44, 44, 56, 56, 57, 57, 65, 65, 69, 69, 77, 77, 83, 83, 85, 85, 85, 85, 89, 89, 94, 94, 99, 99, 106, 106, 111, 111, 114, 114, 117, 117, 120, 120, 124, 124, 128, 128, 128, 128, 138, 138, 147, 147, 153, 153, 169, 169, 181, 181, 210, 210, 229, 229]}}, "density_of_states": {"bin_width_cm-1": 20, "percent_of_modes": [0, 3, 8, 17, 16, 21, 11, 10, 5, 2, 6, 0]}, "mean_frequency_cm-1": 109, "mean_frequency_by_element_cm-1": {"K": 104, "Mn": 140, "Br": 100}, "debye_temperature_of_the_mean_frequency_K": 209, "widest_gap_cm-1": 0, "zero_point_energy_meV_per_atom": 20.3, "vibrational_free_energy_meV_per_atom": {"50 K": 19, "100 K": 12, "200 K": -16, "298 K": -56, "600 K": -222, "1000 K": -502}, "vibrational_entropy_J_per_K_mol_atoms": {"50 K": 7.2, "100 K": 18.7, "200 K": 34.0, "298 K": 43.6, "600 K": 60.8, "1000 K": 73.5}, "isochoric_heat_capacity_J_per_K_mol_atoms": {"50 K": 12.4, "100 K": 20.1, "200 K": 23.5, "298 K": 24.3, "600 K": 24.8, "1000 K": 24.9}, "isochoric_specific_heat_at_298_K_J_per_g_K": 0.364, "mean_on_site_force_constant_N_per_m": {"K": 27, "Mn": 74, "Br": 55}, "rms_displacement_along_one_axis_at_298_K_Å": {"K": 0.16, "Mn": 0.132, "Br": 0.133}, "rms_displacement_along_one_axis_at_0_K_Å": {"K": 0.068, "Mn": 0.053, "Br": 0.051}, "rms_displacement_by_axis_at_298_K_Å": {"K": {"a": 0.177, "b": 0.145, "c": 0.158}, "Mn": {"a": 0.14, "b": 0.122, "c": 0.133}, "Br": {"a": 0.137, "b": 0.129, "c": 0.133}}}, "structure": {"cell": {"a": 9.228, "b": 4.044, "c": 15.025}, "sites": [["K", "4c", 0.0662, 0.25, 0.1754], ["Mn", "4c", 0.3347, 0.25, 0.9445], ["Br", "4c", 0.2145, 0.25, 0.7892], ["Br", "4c", 0.3315, 0.25, 0.5078], ["Br", "4c", 0.4774, 0.25, 0.1033]], "relaxed_in": "r²SCAN+U+rVV10 (U = 1.7 eV on Mn)", "starting_structure": "a calculated one from the Materials Project"}, "ground_state": {"method": "r²SCAN+U+rVV10", "program": "dft", "energy_above_hull_meV_per_atom": 0, "magnetic_order": "antiferromagnetic"}, "notes_on_the_results": {"notes": ["The zone's boundary is listed only where a wave doubles the cell. The softest mode there has 72% of its kinetic energy on Br, 16% on Mn and 12% on K, and moves the atoms mostly along a.", "The spectrum has no gap wider than 6 cm⁻¹.", "The forces are those of its calculated antiferromagnetic order at 0 K.", "The remaining notes are on the crystal's structure and ground state.", "Learned potentials relaxed some other structures of this formula and put them higher, and DFT didn't calculate them, so one may still be lower."]}, "run_times": {"this_property": ["r²SCAN+U+rVV10 single point, 83 runs (spin-polarised): from 13 s (20 atoms, 32 k-points) to 68 s (40 atoms, 16 k-points) on 16 vCPUs, summing to 50 min.", "PBEsol+U single point (20 atoms, 16 k-points, spin-polarised): 16 s on 4 vCPUs (AMD EPYC).", "PBEsol+U single point (20 atoms, 72 k-points, spin-polarised): 17 s on 16 vCPUs (AMD EPYC).", "PBEsol+U relaxation (20 atoms, 16 k-points, spin-polarised, 5 steps): 9 s on 16 vCPUs (AMD EPYC).", "PBEsol+U single point with band energies, 4 runs (20 atoms, 72 k-points, spin-polarised): from 13 s (bands at 10 k-points) to 25 s (bands at 35 k-points) on 16 vCPUs (AMD EPYC), summing to 79 s.", "PBEsol+U DFPT permittivity and Born charges with their ground state (20 atoms, 16 k-points, further k-points of its own for the field's response, spin-polarised): 50 s on 16 vCPUs (AMD EPYC).", "phonopy, phonon spectrum and thermal properties from given force constants (20 atoms): 3 s on 4 vCPUs (AMD EPYC).", "phonopy, phonon density of states from given force constants (20 atoms): 2 s on 4 vCPUs (AMD EPYC).", "phonopy, phonon dispersion from given force constants (20 atoms): 2 s on 4 vCPUs (AMD EPYC).", "Together these used 14 vCPU-hours."]}}